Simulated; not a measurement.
{"formula": "MnCo3Ga2", "space_group": "Cmmm", "property": "surface energy and work function", "of": {"face": "(0 0 1)", "termination": "half a plane of Co, with MnGa2 at 1.48 Å beneath it as cut"}, "method": {"name": "r²SCAN on a slab", "program": "dft", "known_error": "In our r²SCAN tests on four faces of Fe and Ni, work functions were 0.25 to 1.0 eV too low, and Fe's mean surface energy matched measurement; other magnets' are untested."}, "notes": ["The slab was started in the crystal's magnetic order, and no other was tried at the face.", "The surface stress is rough: in our test on one face of a metal, it went from 0.8 to 1.9 N/m with the mesh and the thickness.", "The moments are sizes, for each element's outermost atoms, however deep those lie. Each is within a sphere whose radius is about 0.4 of its atom's shortest bond, so a change in that bond at the face changes the value by that alone.", "The cut leaves half of one plane on each side, and a face that ends in a whole plane can have very different values.", "The cut breaks 33.6 Co–Ga (2.43 to 2.50 Å), 16.8 Mn–Co (2.49 to 2.52 Å), 8.4 Co–Co (2.76 Å) and 4.2 Mn–Mn (2.97 Å) bonds per nm², for the two new faces together.", "The slab is bare and stoichiometric. A learned potential (PET-OMat) chose its cut and starting positions, from which r²SCAN relaxed it. A reconstruction may have been missed, and no other thickness was tried.", "The remaining notes are on the crystal's structure and ground state.", "r²SCAN puts the magnetic metals Cr, Fe and Co too low in energy beside many of their compounds, so one that has been made can seem unstable, most of all where that element is among its competing phases.", "r²SCAN can give a metal moments that are too large, or that the real one lacks, and can choose the wrong order."], "values": {"surface_energy_J_per_m2": 2.18, "work_function_eV": 4.14, "tensile_surface_stress_averaged_over_directions_N_per_m": 1.5, "outer_atoms_move_out_from_slab_middle_A": {"Co": -0.05}, "moment_within_spheres_of_topmost_atoms_μB": {"Co": 1.91, "Mn": {"least": 3.12, "greatest": 3.83}}, "their_moment_within_spheres_in_the_crystal_μB": {"Co": 1.05, "Mn": 3.36}}, "structure": {"cell": {"a": 3.989, "b": 11.938, "c": 2.967}, "sites": [["Mn", "2a", 0, 0, 0], ["Co", "2c", 0.5, 0, 0.5], ["Co", "4j", 0, 0.1702, 0.5], ["Ga", "4i", 0, 0.339, 0]], "relaxed_in": "r²SCAN", "starting_structure": "a calculated one from the Alexandria database", "slab": {"atoms": 48, "thickness_A": 11.9, "surface_cell": {"a": 3.99, "b": 11.94, "gamma": 90.0}}}, "ground_state": {"method": "r²SCAN", "program": "dft", "energy_above_hull_meV_per_atom": 14, "magnetic_order": "antiferromagnetic"}, "notes_on_the_results": {"notes": ["Another cut of this face gives 2.07 J/m², as the mean of its two sides.", "Another cut of this face gives 2.08 J/m².", "The remaining notes are on the crystal's structure and ground state.", "The crystal lies 14 meV per atom above another structure of this formula, one built by analogy with a form of TiCo₃Ga₂, in space group P-3m1."]}, "run_times": {"this_property": ["The learned potential PET-OMat, first guess at the structure, which DFT may not use (12 atoms): 9 s on 4 vCPUs (AMD EPYC).", "The learned potential PET-OMat, screening and relaxations of candidate slabs, 3 runs (at most 96 atoms): from 59 s (1 face) to 3.5 min (13 faces) on 16 vCPUs (AMD EPYC), summing to 5.5 min.", "r²SCAN relaxation in a fixed cell, 7 runs (spin-polarised, cell with vacuum): from 33 s (12 atoms, 130 k-points, 5 steps) to 4.0 min (48 atoms, 40 k-points, 6 steps) on 16 vCPUs (AMD EPYC), summing to 19 min.", "r²SCAN single point, 10 runs (spin-polarised): from 29 s (12 atoms, 1,540 k-points) to 4.3 min (36 atoms, 95 k-points, cell with vacuum) on 16 vCPUs (AMD EPYC), summing to 22 min.", "Together these used 12 vCPU-hours.", "These runs were for 7 cuts of its faces together."]}}